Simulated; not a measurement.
{"formula": "HoNi2Ge2", "space_group": "I4/mmm", "property": "relaxed structure and formation energy", "method": {"name": "r²SCAN", "program": "our DFT code", "known_error": "On compounds of trivalent lanthanides with 4f in the core in our tests, it missed measured volumes by 1.5% and five formation enthalpies by 0.1 eV per atom on average. Its competing phases and elements may have used one too. Put on one zero, their energies agreed within 0.13 meV per atom in nine of ten, but about one magnetic run in fifty ended in another state."}, "notes": ["A learned potential took the relaxation's first steps, and DFT finished it. No distortion of lower symmetry was looked for, except any that an order of spins or orbitals brings, so the crystal may be unstable against one.", "The hull is built from a list of measured and predicted phases of these elements, in the same method. Most of those were relaxed by a learned potential and then loosely by DFT, which in a few left the potential's cell as it was.", "The states at the Fermi level are averaged over about 0.1 eV.", "The formation energy is relative to hcp Ho (taken without spin, though weak 5d moments would lower it by about 20 meV per atom), ferromagnetic fcc Ni and diamond Ge.", "Our list of phases has no other structure of this formula, so none was compared.", "Ho is calculated as trivalent, with its 4f electrons held in the core, so their moment and levels are left out. Its PAW file is pslibrary's, regenerated with an added f projector that was set by agreement with VASP.", "Holding 4f in the core leaves false steps in formation energy from one lanthanide to the next. The energy above the hull mostly cancels these steps. A frozen 4f shell overstates the lanthanides' contraction. In our r²SCAN tests against measured cells, insulators' volumes were typically 2% too large with Pr or Nd and 1 to 2% too small with Dy to Tm, against 0.5% too large with Y, La or Lu."], "structure": {"cell": {"a": 4.025, "c": 9.697}, "sites": [["Ho", "2a", 0, 0, 0], ["Ni", "4d", 0, 0.5, 0.25], ["Ge", "4e", 0, 0, 0.3712]], "relaxed_in": "r²SCAN", "before_relaxation": {"source": "a calculated one from the Materials Project", "space_group": "I4/mmm", "cell": {"a": 4.025, "c": 9.699}, "sites": [["Ho", "2a", 0, 0, 0], ["Ni", "4d", 0, 0.5, 0.25], ["Ge", "4e", 0, 0, 0.3714]]}}, "values": {"formation_energy_eV_per_atom": -0.716, "energy_above_hull_meV_per_atom": 0, "band_gap_eV": 0.0, "states_at_fermi_level_per_eV_per_atom": 0.6, "unenhanced_sommerfeld_coefficient_mJ_per_K2_per_mol_of_atoms": 1.42, "density_g_per_cm3": 9.04, "volume_Å3_per_atom": 15.71, "magnetic_order_without_4f_moments": "none", "dimensions_of_bonding": 3, "is_polar": false, "nearest_neighbours_Å": {"Ni–Ge": 2.33, "Ho–Ge": 3.11}, "neighbours": {"Ho": "8 Ge at 3.11 Å and 8 Ni at 3.15 Å [2 more Ge at 3.60 Å]", "Ni": "4 Ge at 2.33 Å, 4 Ni at 2.85 Å and 4 Ho at 3.15 Å", "Ge": "4 Ni at 2.33 Å, 1 Ge at 2.50 Å and 4 Ho at 3.11 Å [1 more Ho at 3.60 Å]"}, "lowest_mixture_of_other_formulas": [{"formula": "HoNi3Ge2", "space_group": "C2/m", "share_of_atoms": 0.6, "formation_energy_eV_per_atom": -0.631, "structure_is_from": "Alexandria"}, {"formula": "HoNiGe2", "space_group": "Cmcm", "share_of_atoms": 0.4, "formation_energy_eV_per_atom": -0.736, "structure_is_from": "the Materials Project"}], "energy_above_that_mixture_meV_per_atom": -43}, "measured": ["The measured magnetic order of its Ho atoms is antiferromagnetic, in a spiral pattern (quoted by Jin et al., arXiv:1811.07343, 2018). The calculation holds the 4f electrons of Ho in the core, and so leaves out their moments.", "A real order can be non-collinear, or repeat over a longer distance than any of the few arrangements that are calculated."], "notes_on_the_results": {"notes": ["The relaxed crystal is itself among the listed phases, one from the Materials Project, and the Materials Project or the COD lists a sample in its space group.", "No lower state came from starting with parallel or opposed spins. The first, coarse run had moments, which died in the relaxation."]}, "run_times": {"relaxation_and_ground_state": ["The learned potential PET-OMat, first guess at the structure, which DFT may not use (5 atoms): 11 s on 4 vCPUs (AMD EPYC).", "Our DFT code, r²SCAN single point, 13 runs: from 7 s (5 atoms, 128 k-points, spin-polarised) to 26 s (10 atoms, 216 k-points, spin-polarised, light settings) on 4 vCPUs (AMD EPYC), summing to 2.5 min.", "Our DFT code, r²SCAN relaxation, 3 runs (5 atoms): from 16 s (512 k-points, spin-polarised, 6 steps) to 26 s (512 k-points, spin-polarised, 5 steps) on 4 vCPUs, summing to 58 s.", "Our DFT code, r²SCAN single point with band energies (5 atoms, 576 k-points, bands at 284 k-points): 20 s on 4 vCPUs (Intel Xeon).", "Together these used 16 vCPU-minutes."]}}